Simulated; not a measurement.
{"formula": "Sr2ScPaO6", "space_group": "P2_1/c", "property": "spin–orbit splittings at the band edges", "method": {"name": "r²SCAN with spin–orbit coupling", "program": "dft", "known_error": "In our tests on 11 semiconductors with no atom heavier than tellurium, r²SCAN's split-off energies were typically 5% under the measured ones (in Carrier and Wei, arXiv:cond-mat/0403409), while its gaps are usually too narrow, and its spin splittings have had only one test against measurement (Sakano et al., arXiv:1205.3005)."}, "notes": ["The bands, and so the gap, were made self-consistent with spin–orbit coupling, with no atom moved.", "The crystal has an inversion, which with time reversal keeps every level twofold, so no band's spins are split.", "Coordinates of k are in the reciprocal axes of the conventional cell.", "The remaining notes are on the crystal's structure and ground state.", "Few compounds of Pa have been made, so a missing competing phase is likelier than usual.", "Where empty 5f levels set the gap, that in r²SCAN can be far narrower than a hybrid functional's, and we haven't tested it against measurement.", "With spin–orbit coupling a gap in r²SCAN is usually too narrow, so it needn't be nearer the real one than the gap without."], "caution": "Some of these results are doubtful; see the notes after them.", "values": {"r²SCAN_gap_without_the_coupling_eV": 3.82, "r²SCAN_gap_with_the_coupling_eV": 3.57, "valence_top_at": "Γ", "conduction_bottom_at": "zone-boundary point k = (0.5, 0, 0)", "valence_spin_splitting_meV": 0, "valence_spin_splitting_coefficient_α_eV_Å": 0, "conduction_spin_splitting_meV": 0, "conduction_spin_splitting_coefficient_α_eV_Å": 0}, "structure": {"cell": {"a": 5.87, "b": 5.95, "c": 10.172, "beta": 124.99}, "sites": [["Sr", "4e", 0.2394, 0.0385, 0.7493], ["Sc", "2a", 0, 0, 0], ["Pa", "2d", 0.5, 0, 0.5], ["O", "4e", 0.1599, 0.2119, 0.4543], ["O", "4e", 0.2402, 0.7073, 0.4532], ["O", "4e", 0.3337, 0.0269, 0.2467]], "relaxed_in": "r²SCAN", "starting_structure": "a calculated one from the Alexandria database"}, "ground_state": {"method": "r²SCAN", "program": "dft", "energy_above_hull_meV_per_atom": 0, "magnetic_order": "none"}, "notes_on_the_results": {"notes": ["Without the coupling, the valence edge at Γ has three levels within 302 meV. With it, the second pair of levels there lies 225 meV lower than the first, and the third 443 meV lower. The closest fit to one threefold level has a split-off energy of 260 meV. That doesn't count as a value, since levels so far apart may be unrelated, and fit by chance.", "Without the coupling, the conduction edge isn't a threefold level that lies clear of the other bands, so it gets no split-off energy."]}, "run_times": {"this_property": ["r²SCAN+SOC single point with band energies (20 atoms, 36 k-points, with a search for the band edges over many further k-points): 19 s on 16 vCPUs (Intel Xeon)."]}}